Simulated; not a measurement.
{"formula": "KCl", "space_group": "Fm-3m", "property": "the optical frequencies, with the atoms that move in each", "method": {"name": "lattice dynamics at Γ, starting from the crystal as relaxed in r²SCAN-L", "program": "VASP 6.6.1", "run_in": "r²SCAN-L", "as_run": ["VASP calculated the vibrations at Γ from displacements in r²SCAN-L, for the relaxed crystal."], "in_general": "The harmonic frequencies at the zone centre of the primitive cell are calculated in the ground state's own method and magnetic order, for a metal or an insulator. They leave out the longitudinal shift, anharmonicity and the rest of the zone, so they can't show that a crystal is stable. Against 15 or more crystals' measurements, r²SCAN's and HSE06's highest frequency was typically 2 or 3% off, more if soft. Our DFT code gives the force constants, or VASP the forces on displaced atoms, from which our own scripts take them. The scripts impose the crystal's symmetry and the acoustic sum rule, and find the modes."}, "notes": ["VASP calculated the vibrations at Γ from displacements in r²SCAN-L, for the relaxed crystal."], "values": {"lowest_optical_vibration_at_Γ_in_cm⁻¹": 149, "highest_vibration_at_Γ_without_the_longitudinal_shift_in_cm⁻¹": 149}, "structure": {"cell": {"a": 6.246}, "sites": [["K", "4a", 0, 0, 0], ["Cl", "4b", 0.5, 0.5, 0.5]], "relaxed_in": "r²SCAN-L", "starting_structure": "a measured one from the Crystallography Open Database"}, "notes_on_the_results": {"notes": ["Optical vibrations at Γ in cm⁻¹: 149 (×3). Its kinetic energy is 52% Cl and 48% K. In a polar crystal these are the transverse frequencies.", "Each element's frequency in cm⁻¹, if one of its atoms moved in every primitive cell, all in step, with the other atoms held, as a root mean square over sites and directions: K 103 and Cl 108. The root mean square of all the frequencies at Γ, with the three acoustic ones as zero, is 105 cm⁻¹."]}, "run_times": {"this_calculation": ["VASP, r²SCAN-L forces in one displaced cell for Γ phonons, 2 runs (2 atoms, 5×5×5 k-mesh): 24 to 32 s each on 16 vCPUs."]}}